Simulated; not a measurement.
{"material": "amorphous SiO₂/largely crystalline HfO₂ with an oxide layer of 75% Nb and 25% Sr", "family": "dipole layers between amorphous silica and largely crystalline hafnia", "design": {"dopant": "Sr", "codopant": "Nb", "share": 75}, "added_cations_1e14_per_cm2": {"Nb": 5.44, "Sr": 1.81}, "method": "Learned potentials made this structure. NEP89 quenched the two films, and PET-MAD relaxed them, and then, with every mass set to 25 u, melted the middle of the stack at 5000 K, held it at 3200 K for 4.5 ps, cooled it to 1400 K in 9 ps and then to 100 K, and relaxed it. r²SCAN at 500 eV (PAW, Γ point, dipole correction) then relaxed it for up to 12 steps, towards 0.12 eV/Å. Atoms tagged 0 stayed where the potentials put them, and those tagged 2 moved as one body. The undoped stacks' and crystalline oxides' values were calculated beforehand in the DFT code, with the same PAW files. A threshold shift is the vacuum step of a blank, which is the same stack with a layer of HfO₂, less this stack's.", "check_against_measurements": "This method missed its check: for six elements, differences between mean shifts were 0.32 V off, where 0.25 was allowed and predicting no change gives 0.44. That supports a large change's direction, and not its size. The other quantities are unchecked. No measured shift was compared for Nb. Measured with Sr alone, in other stacks: the most negative of five caps of unknown dose (Kirsch et al., Applied Physics Letters, 2008), whose shifts were 0.25 to 0.6 V in size (Sivasubramani et al., VLSI Symposium 2007).", "limits": "There is no silicon channel, gate metal or fixed charge, and the layer was put at the interface by hand. The potentials have no explicit long-range electrostatics. PET-MAD's energies favour large dipoles more than r²SCAN's do, so it probably exaggerates differences between layers. The slab's free faces can set its gap. The melt's height is fixed by an assumed volume for each oxide, which the added thickness mostly repeats.", "note": "This is one small glass. Its step scatters from glass to glass by 0.6 to 1.2 V, depending on the layer, so only the mean of many is a prediction. A state's shares are as the DFT code divides it among the atoms, and another division would give other shares.", "zero_of_the_shifts": "The blank only adds HfO₂ to HfO₂, which should shift nothing, yet its vacuum step lies 0.26 ± 0.05 V from that of the stack with no layer, for an unknown cause. So the zero of these shifts is unsure by about that much, and those from the blank were mostly more negative than the measured ones.", "threshold_shift_of_all_cells_V": {"mean": -0.516, "standard_error": 0.071, "cells": 128, "mean_from_the_stack_with_no_layer": -0.252}, "r2SCAN": {"vacuum_step_hafnia_less_silica_eV": -1.447, "slab_gap_eV": 3.205, "highest_filled_state_shares": {"O": 0.94, "Si": 0.05, "Hf": 0.0, "Nb": 0.0, "Sr": 0.01}, "lowest_empty_state_shares": {"O": 0.3, "Si": 0.0, "Hf": 0.03, "Nb": 0.67, "Sr": 0.0}, "threshold_shift_V": -0.448, "largest_force_left_eV_per_angstrom": 0.105, "dopants": {"Nb": {"effective_coordination_number": 5.19, "oxygen_bond_angstrom": 1.954, "share_of_its_oxygens_on_Si": 0.36, "share_of_its_oxygens_on_Hf": 0.5}, "Sr": {"effective_coordination_number": 4.11, "oxygen_bond_angstrom": 2.553, "share_of_its_oxygens_on_Si": 0.88, "share_of_its_oxygens_on_Hf": 0.12}}, "Si_O_Si_bridges": 39, "oxygens_on_one_Si": 18, "O_O_bonds": 0}, "structure_from_the_learned_potentials": {"cell_angstrom": [10.5, 10.5, 30.0], "elements": "O O O O Si Si O Si Si Si Si O O Si O O O O Si O O O Si O O O Si Si O Si Si Si Si O O O O Si O O O Si O Si O O O O Si O O O O O O Si Si O Si O O O O O Si O O O O Si O O Hf O O O O O O O O O O O O O O Hf O Hf O Hf O O Hf O O O O O Hf Hf O Hf O O O O O Hf O Hf Hf Hf O Hf O Hf O Hf O O O O O O Hf Hf Hf O Hf O O O Hf Hf Hf O O O O Hf Hf O O Nb O Nb O O O Nb Nb Sr Sr O O O O O Nb O O O O Nb O O O", "tags": "1110011010111111010010010010010001010111011110111000001101001110101001011121111211222112221122121211212122222221122212121212111222121121211211121111111111111111111111111", "positions_angstrom": [[1.568, 3.196, 10.87], [0.83, 7.74, 18.908], [1.512, 5.712, 11.283], [1.158, 9.436, 7.46], [10.282, 9.322, 8.266], [7.358, 6.203, 12.252], [0.938, 2.019, 17.051], [3.871, 9.848, 6.774], [4.362, 3.689, 17.418], [7.702, 5.45, 6.726], [3.535, 0.348, 9.521], [3.929, 6.804, 10.98], [2.4, 7.388, 13.075], [9.392, 5.769, 15.968], [3.892, 9.699, 13.315], [7.259, 4.65, 12.79], [6.388, 6.367, 6.526], [6.937, 7.323, 13.393], [8.786, 3.986, 9.119], [4.925, 8.612, 6.604], [10.266, 4.555, 9.475], [4.45, 1.598, 9.096], [5.206, 7.167, 7.287], [8.276, 0.185, 11.331], [5.641, 7.363, 8.852], [8.546, 9.056, 5.686], [3.947, 6.215, 16.468], [4.771, 2.083, 7.582], [7.656, 3.997, 5.991], [1.245, 4.616, 10.115], [1.164, 9.407, 5.848], [3.706, 4.853, 8.182], [9.131, 0.048, 6.089], [4.825, 4.926, 9.361], [3.899, 6.18, 7.247], [8.082, 3.519, 10.514], [9.299, 10.493, 7.719], [8.338, 3.508, 12.153], [5.697, 0.853, 12.408], [3.956, 7.17, 15.177], [9.624, 7.906, 7.806], [9.843, 10.143, 11.32], [3.43, 4.921, 12.934], [7.332, 0.641, 12.597], [4.165, 10.042, 10.758], [0.422, 7.996, 5.44], [2.043, 0.876, 9.795], [5.23, 6.428, 17.385], [5.181, 6.365, 10.051], [3.931, 3.467, 7.35], [6.352, 2.299, 7.45], [4.395, 0.877, 6.539], [0.125, 0.099, 5.382], [2.744, 9.601, 5.589], [9.822, 3.721, 12.546], [1.699, 1.63, 11.178], [9.46, 7.758, 6.17], [9.914, 9.084, 12.553], [7.792, 2.586, 6.796], [8.871, 6.288, 5.95], [6.467, 6.225, 10.953], [7.667, 2.198, 12.895], [8.834, 6.777, 11.973], [8.246, 1.367, 5.807], [4.207, 0.262, 12.184], [8.867, 2.793, 8.008], [0.359, 0.884, 11.703], [2.251, 5.004, 8.881], [7.91, 5.144, 8.331], [2.887, 6.184, 12.087], [3.472, 9.816, 8.362], [10.282, 9.493, 9.89], [10.09, 8.506, 17.276], [3.175, 5.84, 20.88], [1.527, 9.528, 24.615], [8.117, 4.331, 19.168], [8.543, 6.148, 20.957], [7.624, 10.035, 13.77], [5.716, 9.597, 20.497], [6.769, 6.03, 24.617], [2.522, 6.27, 17.173], [1.195, 9.274, 14.848], [1.841, 7.778, 22.798], [9.584, 9.533, 24.565], [9.581, 6.038, 24.572], [8.126, 0.846, 19.567], [10.48, 2.457, 19.619], [5.622, 0.781, 24.186], [4.372, 4.288, 22.605], [8.214, 6.034, 23.096], [3.148, 9.715, 20.978], [4.866, 7.629, 20.49], [4.371, 0.781, 22.6], [7.097, 4.283, 22.802], [6.81, 5.866, 18.41], [7.096, 0.782, 22.801], [3.38, 4.22, 18.651], [4.327, 6.04, 24.563], [5.68, 5.686, 20.28], [9.603, 0.799, 15.267], [5.625, 4.282, 24.189], [4.524, 0.77, 20.416], [7.095, 7.782, 22.804], [4.378, 4.15, 20.514], [1.844, 0.781, 22.798], [9.624, 0.782, 22.611], [9.583, 2.532, 24.566], [6.77, 9.532, 24.618], [1.842, 4.284, 22.792], [2.959, 9.53, 23.082], [4.328, 9.533, 24.555], [9.793, 0.833, 20.591], [2.156, 9.397, 19.172], [0.379, 0.78, 24.192], [9.623, 4.284, 22.612], [5.621, 7.781, 24.19], [6.436, 7.691, 19.219], [0.38, 4.281, 24.193], [5.844, 3.849, 18.151], [0.377, 7.779, 24.196], [3.369, 7.758, 19.2], [1.526, 6.027, 24.616], [8.522, 9.401, 20.964], [1.526, 2.534, 24.609], [8.797, 10.174, 17.496], [0.505, 9.788, 20.314], [4.872, 0.408, 16.964], [2.962, 6.032, 23.084], [8.212, 9.532, 23.094], [4.329, 2.533, 24.554], [9.692, 4.498, 20.494], [6.77, 2.532, 24.613], [8.454, 2.415, 17.569], [5.947, 1.035, 18.685], [8.214, 2.532, 23.092], [9.854, 7.76, 20.514], [2.961, 2.533, 23.08], [3.258, 2.44, 20.961], [8.446, 2.699, 21.033], [9.624, 7.779, 22.612], [4.191, 4.607, 16.035], [1.97, 6.01, 19.105], [7.279, 9.507, 19.023], [4.371, 7.78, 22.602], [8.823, 8.611, 15.484], [10.156, 3.147, 17.662], [10.042, 4.251, 15.996], [0.908, 0.608, 15.634], [6.414, 1.12, 15.637], [3.568, 0.244, 18.646], [0.327, 4.716, 18.641], [8.759, 7.957, 13.595], [2.933, 8.629, 14.508], [1.053, 4.163, 13.891], [5.132, 3.501, 13.884], [8.811, 7.99, 18.765], [8.008, 5.822, 16.783], [9.364, 6.28, 14.404], [5.805, 2.618, 20.589], [1.722, 1.731, 14.531], [7.846, 10.429, 15.849], [3.574, 9.805, 15.93], [4.129, 2.254, 16.781], [0.549, 6.033, 20.724], [3.07, 1.459, 12.126], [7.256, 2.535, 19.303], [0.004, 6.747, 16.574], [1.098, 9.878, 17.396], [6.455, 9.514, 17.038]]}, "structure_after_r2SCAN": {"cell_angstrom": [10.5, 10.5, 30.0], "elements": "O O O O Si Si O Si Si Si Si O O Si O O O O Si O O O Si O O O Si Si O Si Si Si Si O O O O Si O O O Si O Si O O O O Si O O O O O O Si Si O Si O O O O O Si O O O O Si O O Hf O O O O O O O O O O O O O O Hf O Hf O Hf O O Hf O O O O O Hf Hf O Hf O O O O O Hf O Hf Hf Hf O Hf O Hf O Hf O O O O O O Hf Hf Hf O Hf O O O Hf Hf Hf O O O O Hf Hf O O Nb O Nb O O O Nb Nb Sr Sr O O O O O Nb O O O O Nb O O O", "tags": "1110011010111111010010010010010001010111011110111000001101001110101001011121111211222112221122121211212122222221122212121212111222121121211211121111111111111111111111111", "positions_angstrom": [[1.656, 3.256, 10.894], [1.12, 8.092, 18.858], [1.53, 5.786, 11.302], [1.158, 9.436, 7.46], [10.282, 9.322, 8.266], [7.368, 6.309, 12.296], [1.188, 2.331, 16.943], [3.871, 9.848, 6.774], [4.677, 4.01, 17.383], [7.702, 5.45, 6.726], [3.552, 0.344, 9.518], [3.882, 6.908, 10.904], [2.504, 7.565, 13.09], [9.662, 6.078, 15.96], [4.14, 9.82, 13.29], [7.347, 4.74, 12.806], [6.388, 6.367, 6.526], [7.011, 7.37, 13.507], [8.786, 3.986, 9.119], [4.925, 8.612, 6.604], [10.278, 4.537, 9.493], [4.45, 1.598, 9.096], [5.206, 7.167, 7.287], [8.379, 0.256, 11.266], [5.641, 7.363, 8.852], [8.546, 9.056, 5.686], [4.245, 6.544, 16.458], [4.771, 2.083, 7.582], [7.656, 3.997, 5.991], [1.257, 4.662, 10.141], [1.164, 9.407, 5.848], [3.706, 4.853, 8.182], [9.131, 0.048, 6.089], [4.818, 4.948, 9.378], [3.899, 6.18, 7.247], [8.077, 3.555, 10.517], [9.299, 10.493, 7.719], [8.416, 3.616, 12.138], [5.843, 0.981, 12.268], [4.24, 7.47, 15.144], [9.624, 7.906, 7.806], [9.937, 10.212, 11.293], [3.474, 5.088, 12.94], [7.455, 0.751, 12.523], [4.246, 10.06, 10.735], [0.422, 7.996, 5.44], [2.073, 0.892, 9.806], [5.518, 6.773, 17.38], [5.161, 6.397, 10.061], [3.931, 3.467, 7.35], [6.352, 2.299, 7.45], [4.395, 0.877, 6.539], [0.125, 0.099, 5.382], [2.744, 9.601, 5.589], [9.903, 3.909, 12.458], [1.783, 1.686, 11.177], [9.46, 7.758, 6.17], [10.015, 9.164, 12.537], [7.792, 2.586, 6.796], [8.871, 6.288, 5.95], [6.379, 6.292, 11.064], [7.849, 2.271, 12.887], [8.799, 6.952, 11.931], [8.246, 1.367, 5.807], [4.36, 0.358, 12.113], [8.867, 2.793, 8.008], [0.437, 0.951, 11.711], [2.251, 5.004, 8.881], [7.91, 5.144, 8.331], [2.905, 6.334, 12.082], [3.472, 9.816, 8.362], [10.347, 9.518, 9.882], [10.343, 8.831, 17.219], [3.484, 6.215, 20.842], [1.853, 9.902, 24.587], [8.419, 4.679, 19.145], [8.848, 6.514, 20.919], [7.727, 10.148, 13.708], [6.003, 9.969, 20.46], [7.096, 6.404, 24.59], [2.809, 6.617, 17.144], [1.381, 9.522, 14.859], [2.168, 8.152, 22.771], [9.911, 9.907, 24.538], [9.907, 6.411, 24.545], [8.394, 1.189, 19.537], [10.768, 2.75, 19.551], [5.948, 1.154, 24.159], [4.698, 4.662, 22.577], [8.54, 6.408, 23.068], [3.442, 10.079, 20.934], [5.146, 7.998, 20.454], [4.698, 1.155, 22.572], [7.424, 4.656, 22.774], [7.104, 6.222, 18.403], [7.422, 1.156, 22.774], [3.698, 4.534, 18.614], [4.654, 6.414, 24.536], [5.979, 6.036, 20.247], [9.797, 1.044, 15.193], [5.952, 4.656, 24.162], [4.81, 1.134, 20.364], [7.422, 8.156, 22.777], [4.677, 4.511, 20.489], [2.171, 1.154, 22.77], [9.95, 1.156, 22.584], [9.91, 2.906, 24.539], [7.097, 9.906, 24.59], [2.168, 4.658, 22.765], [3.286, 9.904, 23.054], [4.655, 9.907, 24.527], [10.058, 1.159, 20.568], [2.434, 9.756, 19.125], [0.705, 1.154, 24.165], [9.949, 4.658, 22.585], [5.948, 8.155, 24.163], [6.726, 8.05, 19.207], [0.706, 4.655, 24.166], [6.164, 4.174, 18.102], [0.703, 8.153, 24.169], [3.669, 8.131, 19.149], [1.852, 6.401, 24.588], [8.836, 9.777, 20.938], [1.853, 2.908, 24.582], [9.011, 10.485, 17.428], [0.798, 10.134, 20.29], [5.097, 0.701, 16.898], [3.288, 6.406, 23.057], [8.538, 9.906, 23.066], [4.655, 2.907, 24.526], [9.992, 4.872, 20.469], [7.096, 2.906, 24.586], [8.737, 2.748, 17.553], [6.216, 1.383, 18.621], [8.54, 2.906, 23.065], [10.162, 8.132, 20.478], [3.287, 2.907, 23.052], [3.565, 2.809, 20.934], [8.764, 3.054, 20.994], [9.95, 8.153, 22.584], [4.486, 4.948, 16.023], [2.258, 6.365, 19.074], [7.543, 9.866, 18.969], [4.697, 8.154, 22.574], [8.987, 8.847, 15.459], [10.453, 3.446, 17.66], [10.304, 4.569, 16.006], [1.12, 0.885, 15.56], [6.619, 1.342, 15.518], [3.83, 0.612, 18.594], [0.646, 5.036, 18.641], [8.824, 8.104, 13.583], [3.115, 8.841, 14.488], [1.129, 4.358, 13.82], [5.155, 3.653, 13.923], [9.103, 8.34, 18.74], [8.285, 6.168, 16.776], [9.581, 6.507, 14.373], [6.102, 2.976, 20.549], [1.953, 1.978, 14.438], [8.054, 10.656, 15.761], [3.776, 10.102, 15.87], [4.457, 2.593, 16.683], [0.853, 6.41, 20.701], [3.181, 1.505, 12.076], [7.549, 2.882, 19.258], [0.278, 7.072, 16.53], [1.322, 10.236, 17.366], [6.665, 9.816, 17.02]]}, "run_times": ["melt and quench of 2 cells with the learned potential PET-MAD, 64 runs (169 atoms): 2,205 to 4,944 s each on 4 vCPUs (AMD EPYC, Intel Xeon).", "r²SCAN relaxation, 128 runs (169 atoms): 111 to 1,099 s each on 16 vCPUs (AMD EPYC, Intel Xeon).", "HSE06 single point, 4 runs (169 atoms): 455 to 618 s each on 16 vCPUs (AMD EPYC)."]}